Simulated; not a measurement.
{"capacitor": "A film of polar (Pca2₁) ZrO₂ (001), 8 cation planes thick, at the polar bulk's lattice, between Mo(110) electrodes, with 1/2 O added for each outermost cation at the top face", "model": "It's a periodic stack at 0 K, which starts as one domain with abrupt, coherent interfaces, though the search may move their outermost anions. One slab of the electrode joins the film's top to the next image's bottom, which shorts the capacitor. The cell's area is 80.0 Å², each plane has 6 of the film's cations, and the electrodes are strained onto it. Unless a change is named, the film starts stoichiometric, with each face ending in half of a plane of O, one for each outermost cation. Polarisation is counted from the cubic fluorite's, with every O kept between its two planes of cations.", "method": "Plane-wave PAW DFT in VASP 6.6.1 at 520 eV, with 2 irreducible k-points, Gaussian smearing of 0.15 eV and no spin. For each face the learned potential PET-MAD proposed structures, from a basin-hopping search of the registry and the outermost atoms' places, at one orientation of the electrode. Where it found several low ones, they were ranked by three DFT steps each, in a film of 6 cation planes whose middle was held as in the bulk. The whole stack's atoms and its third cell vector were then relaxed in r²SCAN+rVV10, with PET-MAD proposing the steps. Every other method is a single point on that structure. A barrier is the distance from the Fermi level to the film's band edge, extrapolated to its outermost cations along the straight line of the electrostatic potential at its middle's atoms, whose slope is the field. In a polar (001) fluorite that line is fitted with a tail from each face, which falls to 31% a plane, so its field is the one that the middle would have without the faces' distortions. r²SCAN+rVV10's edges are those of a crystal that repeats the film's middle, on a Γ-centred mesh and without spin–orbit coupling. Each other method's edges are those, moved by its difference from r²SCAN+rVV10 in the bulk. r²SCAN+rVV10, PBEsol, LDA and RPBE, whose gaps are too small, are each self-consistent in the whole stack, as is TASK, whose gap is wider. The values with HSE06's edges keep r²SCAN+rVV10's potential and Fermi level in the stack. The polarisation is the Berry phase of the crystal that repeats the middle, and the displacement field adds the electrons' response to the film's field, by PBEsol's optical permittivity. A layer's offset is null where it lacks a fifth or more of the bulk's anions. A contact is a pair within 1.2 times the sum of its covalent radii, and isn't a bond where anions lie between two metals.", "known_errors": "These ideal interfaces miss our marks against measured ones, which are rough, oxidised and full of defects. Our 52 barriers with HSE06's edges are a mean of 0.6 eV (28%) off, counting three that we couldn't calculate as wholly wrong, and their changes between electrodes 0.47 eV (94%), with 71% of signs right. In GaN the Fermi level always came out too near the valence band, by up to 1.2 eV. In our own tests, HSE06 in the whole stack differed from its edges alone by a mean of 0.15 eV, and by up to 0.7 (25%). An electrode twice as thick moved two stacks' barriers by up to 0.07 eV (3%), and Quantum ESPRESSO matched VASP's PBEsol barriers to a mean of 0.01 eV (under 1%). The barriers' changes on switching also miss our mark. Eight are a mean of 0.7 eV (130%) from measured ones, which is worse than guessing no change. SrRuO₃'s screening length on BaTiO₃ is 2.1 and 3.4 times two measured ones. An electrode twice as thick moved two stacks' changes by 0.05 eV (14 and 10%). The four built-in voltages that we checked against measurements were a mean of 1.3 V (about 190%) off, and two had the wrong sign. These energies have no measured values to be checked against. Faces of nearly the same energy can have very different barriers, and the search can miss a lower one. Between HfO₂, Hf₀.₅Zr₀.₅O₂ and ZrO₂ on one electrode, beyond the usual shift between those films, 30% of the barriers differed by over 0.25 eV (14% of their mean), and the worst by 2.5 eV, which can reverse the change on switching. So such a difference may come from the face that was found, and not from the film or electrode.", "numerical_checks": {"polarised_upwards": "The relaxation took 5 DFT points, and left a largest force of 0.023 eV/Å. With the faces' tails fitted, r²SCAN+rVV10's voltage across the film, as the top's barrier less the bottom's, is -0.03 V, where a plain line gives -0.12. A single point with spin ended with no moment over 0.05 µB. A finer k-mesh moves PBEsol's barriers by up to 0.017 eV (0.4% of its gap), and the voltage across the film from -0.018 to -0.011 V.", "polarised_downwards": "The relaxation took 12 DFT points, and left a largest force of 0.028 eV/Å. With the faces' tails fitted, r²SCAN+rVV10's voltage across the film, as the top's barrier less the bottom's, is -0.19 V, where a plain line gives -0.03. A single point with spin ended with no moment over 0.05 µB. A finer k-mesh moves PBEsol's barriers by up to 0.026 eV (0.7% of its gap), and the voltage across the film from -0.190 to -0.217 V (by 14%)."}, "the_film's_bulk": {"lattice": "stress-free", "atoms_in_its_cell": 12, "that_cell's_r²SCAN+rVV10_edges_A": [5.269, 5.059, 5.081], "angles_deg": [90.0, 90.0, 90.0], "gaps_eV": {"r²SCAN+rVV10": 4.39, "PBEsol": 3.83, "LDA": 3.79, "RPBE": 3.93, "TASK": 5.1, "HSE06": 5.53}, "the_polar_phase's_r²SCAN+rVV10_polarisation_across_the_film_uC_per_cm2": 54.3, "its_PBEsol_optical_permittivity": 5.43}, "the_electrodes": {"crystal": "bcc Mo", "face": "Mo(110)", "r²SCAN+rVV10_bulk_a_b_c_A": [3.14, 3.14, 3.14], "principal_strains_to_fit_the_film_percent": [3.0, 1.2], "atomic_planes": 5, "atoms_in_its_first_plane": {"Mo": 11}}, "on_switching": {"about": "Each polarity has its own lowest interfaces, so these include any change in their bonding or registry, which a real electrode may not follow. The effective screening length is ε₀ times the barrier's change over the displacement field's, and is negative where that bonding outweighs the imperfect screening.", "the_bottom_electrode": {"electron_barrier_with_the_polarisation_pointing_away_less_towards_it_eV": {"r²SCAN+rVV10": -0.05, "PBEsol": -0.06, "LDA": -0.06, "RPBE": -0.06, "TASK": -0.05, "the_methods_agree_in_sign": "yes", "PBEsol_on_a_finer_k-mesh": -0.07}, "r²SCAN+rVV10_effective_screening_length_A": -0.004}, "the_top_electrode": {"electron_barrier_with_the_polarisation_pointing_away_less_towards_it_eV": {"r²SCAN+rVV10": -0.1, "PBEsol": -0.11, "LDA": -0.11, "RPBE": -0.12, "TASK": -0.11, "the_methods_agree_in_sign": "yes", "PBEsol_on_a_finer_k-mesh": -0.13}, "r²SCAN+rVV10_effective_screening_length_A": -0.008}, "built-in_voltage_as_the_top's_electron_barrier_less_the_bottom's_interpolated_to_no_displacement_field_V": {"r²SCAN+rVV10": -0.11, "PBEsol": -0.1, "LDA": -0.1, "RPBE": -0.11, "TASK": -0.11, "the_methods_agree_in_sign": "yes"}, "mean_of_the_two_electron_barriers_upwards_less_downwards_eV": {"r²SCAN+rVV10": 0.02, "PBEsol": 0.03, "LDA": 0.03, "RPBE": 0.03, "TASK": 0.03, "the_methods_agree_in_sign": "too close to tell"}, "energy_polarised_upwards_less_downwards_J_per_m2": {"r²SCAN+rVV10": -0.15, "PBEsol": -0.13, "LDA": -0.14, "RPBE": -0.1, "the_methods_agree_in_sign": "yes", "PBEsol_on_a_finer_k-mesh": -0.12}, "r²SCAN+rVV10_voltage_on_the_top_electrode_that_would_make_both_equally_stable_to_first_order_V": 0.14}, "what_the_change_does": {"about": "These are against the same capacitor with no change. The changed face was searched afresh, so they include any change in its reconstruction or registry, which can outweigh a small change's own effect. The O comes from O₂ at 0 K, with no zero-point energy or correction of the molecule's binding.", "without_the_change": "It stays polar, with 98% of the bulk's polarisation across its middle.", "polarised_upwards": {"outcome": "It stays polar, with 98% of the bulk's polarisation across its middle.", "shift_of_the_top's_electron_barrier_eV": {"r²SCAN+rVV10": -0.02, "PBEsol": -0.01, "LDA": 0.0, "RPBE": -0.01, "TASK": -0.01, "the_methods_agree_in_sign": "too close to tell"}, "energy_of_the_change_eV_for_each_atom_added": {"r²SCAN+rVV10": -4.49, "PBEsol": -4.17, "LDA": -4.62, "RPBE": -3.69, "the_methods_agree_in_sign": "yes", "PBEsol_on_a_finer_k-mesh": -4.18}}, "polarised_downwards": {"outcome": "It stays polar, with 102% of the bulk's polarisation across its middle.", "shift_of_the_top's_electron_barrier_eV": {"r²SCAN+rVV10": -0.14, "PBEsol": -0.14, "LDA": -0.14, "RPBE": -0.14, "TASK": -0.15, "the_methods_agree_in_sign": "yes"}, "energy_of_the_change_eV_for_each_atom_added": {"r²SCAN+rVV10": -4.24, "PBEsol": -3.95, "LDA": -4.38, "RPBE": -3.52, "the_methods_agree_in_sign": "yes", "PBEsol_on_a_finer_k-mesh": -3.98}}}, "polarised_upwards": {"outcome": "It stays polar, with 98% of the bulk's polarisation across its middle.", "between_the_outermost_cation_planes_A": 17.75, "barriers_at_the_bottom_and_top_eV": {"HSE06's edges on r²SCAN+rVV10's line-up": {"for_electrons": [1.82, 1.78], "for_holes": [3.73, 3.76]}, "r²SCAN+rVV10": {"for_electrons": [1.41, 1.37], "for_holes": [3.0, 3.04]}, "PBEsol": {"for_electrons": [1.18, 1.16], "for_holes": [2.67, 2.69]}, "LDA": {"for_electrons": [1.13, 1.11], "for_holes": [2.67, 2.69]}, "RPBE": {"for_electrons": [1.23, 1.21], "for_holes": [2.72, 2.74]}, "TASK": {"for_electrons": [1.69, 1.66], "for_holes": [3.43, 3.46]}, "PBEsol_on_a_finer_k-mesh": {"for_electrons": [1.19, 1.17], "for_holes": [2.66, 2.67]}}, "upward_field_in_the_film_MV_per_cm": {"r²SCAN+rVV10": -0.2, "PBEsol": -0.1, "LDA": -0.1, "RPBE": -0.1, "TASK": -0.2}, "r²SCAN+rVV10_in_the_middle": {"upward_polarisation_of_its_structure_at_no_field_uC_per_cm2": 53.4, "upward_displacement_field_uC_per_cm2": 53.4, "strain_across_the_film_percent": 0.0}, "r²SCAN+rVV10_cation_planes_from_the_bottom": {"height_A": [0.0, 2.51, 5.06, 7.6, 10.15, 12.68, 15.23, 17.75], "cations'_offset_above_their_layer's_anions_A": [null, 0.27, 0.28, 0.29, 0.29, 0.29, 0.29, 0.28], "that_offset_in_the_bulk_A": [0.29, 0.29, 0.29, 0.29, 0.29, 0.29, 0.29, 0.29], "states_at_the_Fermi_level_per_eV_and_cation": [0.085, 0.005, 0.00029, 2.7e-05, 3.5e-05, 0.00046, 0.0057, 0.1], "cations'_mean_Bader_charge_e": [2.45, 2.68, 2.68, 2.68, 2.68, 2.68, 2.68, 2.46]}, "r²SCAN+rVV10_interfaces": {"bottom": {"outermost_cations_to_the_electrode's_first_plane_A": 2.79, "that_plane's_buckling_A": 0.28, "outermost_non-metals'_heights_beyond_those_cations_A": {"O": [1.16, 1.18, 1.22, 1.37, 1.37, 1.5]}, "contacts_from_the_film_to_the_electrode": [{"pair": "O–Mo", "per_nm2": 18.8, "shortest_and_mean_A": [2.06, 2.18]}, {"pair": "Zr–Mo", "per_nm2": 26.3, "shortest_and_mean_A": [2.94, 3.41]}], "Bader_charge_of_the_electrode's_nearer_half_e_per_nm2": 3.05, "outermost_non-metals'_mean_Bader_charges_e": {"O": -1.25}, "search": "PET-MAD relaxed 192 structures, and DFT tried 4. In J/m² over the chosen one they had 0.00, 0.04, 0.07, 0.21 in r²SCAN+rVV10, roughly, and 0.00, 0.04, 0.13, 0.20 on PET-MAD."}, "top": {"outermost_cations_to_the_electrode's_first_plane_A": 2.71, "that_plane's_buckling_A": 0.34, "outermost_non-metals'_heights_beyond_those_cations_A": {"O": [0.39, 0.49, 0.64, 0.94, 0.97, 0.97, 1.08, 1.12, 1.36]}, "contacts_from_the_film_to_the_electrode": [{"pair": "O–Mo", "per_nm2": 20.0, "shortest_and_mean_A": [2.09, 2.19]}, {"pair": "Zr–Mo", "per_nm2": 25.0, "shortest_and_mean_A": [2.92, 3.29]}], "Bader_charge_of_the_electrode's_nearer_half_e_per_nm2": 3.65, "outermost_non-metals'_mean_Bader_charges_e": {"O": -1.26}, "search": "PET-MAD relaxed 192 structures, and DFT tried 4. In J/m² over the chosen one they had 0.00, 0.12, 0.11, 0.10 in r²SCAN+rVV10, roughly, and 0.00, 0.04, 0.09, 0.12 on PET-MAD."}}, "r²SCAN+rVV10_structure": {"formula": "O99Zr48Mo55", "cell_A": [[5.269, 0.0, 0.0], [0.0, 15.177, 0.0], [0.838, 0.165, 31.87]], "only_these_atoms_are_printed": "those from 0.7 Å inside the outermost cations' planes to 3.7 Å outside", "atoms_x_y_z_A": "Mo 0.68 14.72 -2.94; Mo 3.43 13.21 -2.93; Mo 2.13 6.37 -2.90; Mo 3.90 10.65 -2.85; Mo 4.96 5.03 -2.85; Mo 2.45 3.54 -2.75; Mo 1.55 9.37 -2.72; Mo 0.99 11.92 -2.72; Mo 4.39 7.69 -2.68; Mo 3.03 0.79 -2.68; Mo 5.21 2.12 -2.66; O 1.36 5.00 -1.50; O 4.16 3.71 -1.37; O 3.40 9.21 -1.37; O 0.73 13.50 -1.22; O 3.31 14.38 -1.18; O 0.66 8.36 -1.16; Zr 5.09 15.07 -0.06; Zr 2.47 7.70 -0.02; Zr 5.10 10.06 -0.02; Zr 2.45 12.78 -0.01; Zr 2.61 2.54 0.03; Zr 5.15 5.04 0.08; O 0.83 1.59 0.61; O 3.43 6.03 0.69; Zr 0.24 7.66 17.53; Zr 2.80 5.03 17.71; Zr 2.74 10.07 17.72; Zr 0.16 2.63 17.80; Zr 0.07 12.66 17.84; Zr 2.78 15.02 17.89; O 1.95 11.87 18.14; O 4.62 10.78 18.23; O 3.88 1.44 18.39; O 1.45 6.25 18.69; O 1.23 1.06 18.71; O 4.51 4.40 18.71; O 4.02 7.27 18.83; O 1.30 8.87 18.86; O 1.76 3.66 19.10; Mo 1.91 12.22 20.26; Mo 4.63 10.78 20.34; Mo 0.49 5.18 20.35; Mo 1.31 14.86 20.42; Mo 4.21 13.55 20.44; Mo 2.83 6.65 20.47; Mo 3.45 3.82 20.50; Mo 5.19 8.02 20.52; Mo 3.88 1.10 20.52; Mo 1.09 2.31 20.55; Mo 2.30 9.43 20.61"}}, "polarised_downwards": {"outcome": "It stays polar, with 102% of the bulk's polarisation across its middle.", "between_the_outermost_cation_planes_A": 17.72, "barriers_at_the_bottom_and_top_eV": {"HSE06's edges on r²SCAN+rVV10's line-up": {"for_electrons": [1.87, 1.68], "for_holes": [3.67, 3.86]}, "r²SCAN+rVV10": {"for_electrons": [1.46, 1.27], "for_holes": [2.94, 3.13]}, "PBEsol": {"for_electrons": [1.23, 1.04], "for_holes": [2.6, 2.79]}, "LDA": {"for_electrons": [1.19, 1.0], "for_holes": [2.61, 2.79]}, "RPBE": {"for_electrons": [1.29, 1.09], "for_holes": [2.65, 2.85]}, "TASK": {"for_electrons": [1.75, 1.55], "for_holes": [3.36, 3.56]}, "PBEsol_on_a_finer_k-mesh": {"for_electrons": [1.26, 1.04], "for_holes": [2.58, 2.79]}}, "upward_field_in_the_film_MV_per_cm": {"r²SCAN+rVV10": -1.1, "PBEsol": -1.1, "LDA": -1.1, "RPBE": -1.1, "TASK": -1.1}, "r²SCAN+rVV10_in_the_middle": {"upward_polarisation_of_its_structure_at_no_field_uC_per_cm2": -55.5, "upward_displacement_field_uC_per_cm2": -56.0, "strain_across_the_film_percent": -0.1}, "r²SCAN+rVV10_cation_planes_from_the_bottom": {"height_A": [0.0, 2.5, 5.03, 7.57, 10.11, 12.65, 15.2, 17.72], "cations'_offset_above_their_layer's_anions_A": [null, -0.3, -0.3, -0.3, -0.3, -0.29, -0.28, -0.32], "that_offset_in_the_bulk_A": [-0.29, -0.29, -0.29, -0.29, -0.29, -0.29, -0.29, -0.29], "states_at_the_Fermi_level_per_eV_and_cation": [0.16, 0.0088, 0.00067, 5e-05, 2e-05, 0.0002, 0.0033, 0.052], "cations'_mean_Bader_charge_e": [2.27, 2.67, 2.68, 2.68, 2.68, 2.68, 2.68, 2.59]}, "r²SCAN+rVV10_interfaces": {"bottom": {"outermost_cations_to_the_electrode's_first_plane_A": 2.57, "that_plane's_buckling_A": 0.34, "outermost_non-metals'_heights_beyond_those_cations_A": {"O": [0.27, 0.38, 0.49, 0.83, 0.85, 1.12]}, "contacts_from_the_film_to_the_electrode": [{"pair": "O–Mo", "per_nm2": 11.3, "shortest_and_mean_A": [2.1, 2.17]}, {"pair": "Zr–Mo", "per_nm2": 27.5, "shortest_and_mean_A": [2.79, 3.23]}], "the_film_is_reconstructed_here": "Its atoms under the outermost cations lie up to 0.6 Å from the bulk's sites.", "Bader_charge_of_the_electrode's_nearer_half_e_per_nm2": 0.37, "outermost_non-metals'_mean_Bader_charges_e": {"O": -1.26}, "search": "PET-MAD relaxed 192 structures, and DFT tried 4. In J/m² over the chosen one they had 0.16, 0.07, 0.00, 0.05 in r²SCAN+rVV10, roughly, and -0.09, -0.02, 0.00, 0.00 on PET-MAD."}, "top": {"outermost_cations_to_the_electrode's_first_plane_A": 3.02, "that_plane's_buckling_A": 0.37, "outermost_non-metals'_heights_beyond_those_cations_A": {"O": [1.23, 1.28, 1.29, 1.33, 1.62, 1.64, 1.75, 1.78, 1.8]}, "contacts_from_the_film_to_the_electrode": [{"pair": "O–Mo", "per_nm2": 27.5, "shortest_and_mean_A": [2.06, 2.17]}, {"pair": "Zr–Mo", "per_nm2": 22.5, "shortest_and_mean_A": [3.03, 3.53]}], "Bader_charge_of_the_electrode's_nearer_half_e_per_nm2": 6.58, "outermost_non-metals'_mean_Bader_charges_e": {"O": -1.23}, "search": "PET-MAD relaxed 192 structures, and DFT tried 2. In J/m² over the chosen one they had 0.00, 0.04 in r²SCAN+rVV10, roughly, and 0.00, 0.11 on PET-MAD."}}, "r²SCAN+rVV10_structure": {"formula": "O99Zr48Mo55", "cell_A": [[5.269, 0.0, 0.0], [0.0, 15.177, 0.0], [-1.968, 1.97, 31.944]], "only_these_atoms_are_printed": "those from 0.7 Å inside the outermost cations' planes to 3.7 Å outside", "atoms_x_y_z_A": "Mo 2.75 10.71 -2.74; Mo 5.17 12.11 -2.73; Mo 0.84 6.59 -2.59; Mo 1.16 3.80 -2.59; Mo 2.14 13.45 -2.57; Mo 1.49 1.07 -2.57; Mo 3.77 5.21 -2.56; Mo 3.88 2.42 -2.54; Mo 0.45 9.33 -2.48; Mo 4.49 14.92 -2.46; Mo 3.17 7.87 -2.40; O 4.01 11.22 -1.12; O 3.73 3.80 -0.85; O 3.45 13.78 -0.83; O 1.07 3.99 -0.49; O 0.58 9.38 -0.38; O 3.19 8.24 -0.27; Zr 2.45 5.33 -0.08; Zr 5.17 2.45 -0.07; Zr 2.47 0.22 -0.05; Zr 5.11 7.53 -0.01; Zr 2.48 10.11 0.06; Zr 4.99 12.63 0.15; O 4.46 3.49 17.05; Zr 0.20 10.19 17.61; Zr 2.64 2.49 17.66; Zr 0.11 0.11 17.70; Zr 2.72 12.66 17.76; Zr 2.77 7.43 17.77; Zr 0.12 5.21 17.80; O 4.37 6.59 18.95; O 1.79 5.93 19.00; O 1.29 1.36 19.01; O 1.54 11.39 19.05; O 3.98 0.37 19.34; O 4.17 12.69 19.36; O 3.32 3.19 19.47; O 4.68 9.95 19.49; O 2.28 8.55 19.52; Mo 0.84 12.89 20.53; Mo 1.97 4.49 20.61; Mo 3.19 14.06 20.67; Mo 0.39 0.33 20.71; Mo 1.21 10.03 20.72; Mo 2.65 1.64 20.72; Mo 5.02 3.35 20.75; Mo 3.61 11.33 20.80; Mo 3.99 8.55 20.85; Mo 1.65 7.11 20.88; Mo 4.51 5.87 20.89"}}, "run_times": ["r²SCAN+rVV10 relaxation of the film's bulk crystal in VASP (12 atoms): 608 s on 32 vCPUs (AMD EPYC).", "r²SCAN+rVV10, PBEsol, LDA, RPBE, TASK band edges of the film's bulk crystal in VASP (12 atoms): 92 s on 32 vCPUs (AMD EPYC).", "HSE06 band edges of the film's bulk crystal in VASP (12 atoms): 2,387 s on 32 vCPUs (AMD EPYC).", "r²SCAN+rVV10 Berry phases and PBEsol optical permittivity of the film's bulk crystal in VASP (12 atoms): 736 s on 32 vCPUs (AMD EPYC).", "r²SCAN+rVV10 relaxation of an electrode's bulk crystal in VASP (2 atoms): 164 s on 16 vCPUs (AMD EPYC).", "r²SCAN+rVV10 relaxation and single points of a molecule in VASP (2 atoms): 313 s on 16 vCPUs (AMD EPYC).", "search for an interface's structure with the learned potential PET-MAD, 4 runs (127 to 130 atoms): 561 to 775 s each on 32 vCPUs (AMD EPYC).", "first relaxation of a capacitor with the learned potential PET-MAD, 16 runs (163 to 202 atoms): 13 to 83 s each on 8 vCPUs (AMD EPYC, Intel Xeon).", "r²SCAN+rVV10 relaxation of a capacitor in VASP, with steps from PET-MAD, 18 runs (163 to 202 atoms): 1,697 to 6,405 s each on 32 vCPUs (AMD EPYC, Intel Xeon).", "r²SCAN+rVV10 single point of a capacitor in VASP, with Bader charges by critic2, 3 runs (199 to 202 atoms): 1,140 to 1,673 s each on 32 vCPUs (AMD EPYC, Intel Xeon).", "PBEsol, LDA, RPBE single points of a capacitor in VASP, 3 runs (199 to 202 atoms): 1,081 to 1,703 s each on 32 vCPUs (AMD EPYC).", "PBEsol single point of a capacitor in VASP, 3 runs (199 to 202 atoms): 849 to 1,177 s each on 32 vCPUs (AMD EPYC, Intel Xeon).", "r²SCAN+rVV10 single point of a capacitor with spin in VASP, 3 runs (199 to 202 atoms): 2,459 to 3,256 s each on 32 vCPUs (AMD EPYC).", "TASK single point of a capacitor in VASP, 3 runs (199 to 202 atoms): 1,346 to 1,677 s each on 32 vCPUs (AMD EPYC, Intel Xeon).", "r²SCAN+rVV10 band edges and Berry phase of a crystal that repeats the film's middle in VASP, 3 runs (12 atoms): 98 to 132 s each on 32 vCPUs (AMD EPYC, Intel Xeon)."]}